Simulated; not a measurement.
{"formula": "BiMn2O5", "space_group": "Pbam", "property": "the elastic constants, and the bulk, shear and Young's moduli", "method": {"name": "small strains, starting from the crystal as relaxed in revPBE+D3", "program": "our DFT code", "run_in": "revPBE+D3", "as_run": ["Our DFT code strained the relaxed crystal, in revPBE+D3."], "by_quantity": ["bulk modulus: revPBE+D3, Hill's mean"], "in_general": "The cell is strained slightly along each independent direction, its atoms are relaxed, and the elastic constants are read from the stresses, in the ground state's own method and magnetic order. The moduli are Hill's means for a dense polycrystal at 0 K. They say how a perfect crystal gives at first, and nothing of when it yields or breaks. Our DFT code, VASP or ABINIT gives the forces and stresses, and our own scripts fit the constants to them. Outside our DFT code they also relax the atoms, and they correct VASP's stress for its cutoff."}, "notes": ["Our DFT code strained the relaxed crystal, in revPBE+D3."], "caution": "Some of these results are doubtful; see the notes after them.", "structure": {"cell": {"a": 7.506, "b": 8.605, "c": 5.748}, "sites": [["Bi", "4g", 0.1522, 0.3312, 0], ["Mn", "4e", 0, 0, 0.2603], ["Mn", "4h", 0.0965, 0.6478, 0.5], ["O", "4f", 0, 0.5, 0.2845], ["O", "4g", 0.1564, 0.0541, 0], ["O", "4h", 0.1485, 0.0715, 0.5], ["O", "8i", 0.1095, 0.7977, 0.2544]], "relaxed_in": "revPBE+D3", "starting_structure": "a measured one from the Crystallography Open Database"}, "values": {"bulk_modulus_in_GPa": 141, "shear_modulus_in_GPa": 70, "Young's_modulus_in_GPa": 181}, "notes_on_the_results": {"notes": ["Elastic constants in GPa (atoms relaxed under strains of about 1%, x along a and y in the plane of a and b): C₁₁ = 162, C₁₂ = 101, C₁₃ = 88.3, C₂₂ = 294, C₂₃ = 114, C₃₃ = 266, C₄₄ = 78.3, C₅₅ = 72.6, C₆₆ = 67.3.", "A polycrystal, by Hill's mean: bulk modulus 141 GPa, shear modulus 70.2 GPa, Young's modulus 181 GPa, Poisson's ratio 0.29."], "on_the_method": {"caveats": ["D3's coefficients change steeply with this crystal's size, which may have given it a false cell, energy, modulus or magnetic order."]}}, "run_times": {"this_calculation": ["Our DFT code, revPBE+D3 relaxation in a fixed cell for the elastic constants, 7 runs (64 atoms, 105 k-points, spin-polarised): from 5.5 min (5 steps) to 16 min (6 steps) on 16 vCPUs, summing to 64 min."]}}